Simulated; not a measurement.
{"formula": "In2Ru2O7", "space_group": "Fd-3m", "property": "lattice thermal conductivity", "of": {"temperature_K": 300}, "method": {"name": "harmonic phonons by finite displacements in r²SCAN", "program": "Our DFT code for the forces and phonopy 4.13 for the interpolation, with our own scripts for the force constants and sums", "known_error": "In our tests of r²SCAN, 11 of 136 crystals with a measured structure had an imaginary mode, and in 7 crystals whose lowest mode was at 20i to 73i cm⁻¹, VASP's lay within 9 cm⁻¹ of it."}, "notes": ["Its magnetic state has less symmetry than its space group, as has any distortion that comes with it, which can split modes, and where it makes two kinds of one named point, the softer is listed.", "The remaining notes are on the crystal's structure and ground state.", "r²SCAN can choose the wrong magnetic order, or give one to a crystal that really has none."], "caution": "Some of these results are doubtful; see the notes after them.", "values": {"conductivity_W_per_m_K": null}, "structure": {"origin_choice": 2, "cell": {"a": 9.99}, "sites": [["In", "16c", 0, 0, 0], ["Ru", "16d", 0.5, 0.5, 0.5], ["O", "8a", 0.125, 0.125, 0.125], ["O", "48f", 0.412, 0.125, 0.125]], "relaxed_in": "r²SCAN", "starting_structure": "a calculated one from the Alexandria database"}, "ground_state": {"method": "r²SCAN", "program": "our DFT code", "energy_above_hull_meV_per_atom": 49, "magnetic_order": "antiferromagnetic", "kind_of_order_is_decided_in_this_method": false}, "notes_on_the_results": {"notes": ["No conductivity was calculated, since the Boltzmann equation needs every phonon to be real.", "With so small a gap the electrons are smeared by 0.15 eV, as a metal's are, which can put some of them across it.", "There are imaginary modes at 2 of the 4 wavevectors that were calculated. The lowest calculated mode is 39i cm⁻¹ at X. It has 71% of its kinetic energy on O and 22% on Ru. O moves furthest. So the crystal would distort at 0 K, unless zero-point motion prevents it. Heat can make such a structure stable, which harmonic phonons can't show.", "The remaining notes are on the crystal's structure and ground state.", "The magnetic order is undecided, since the states that were compared may fill their orbitals differently.", "In its magnetic order, a distortion shifts atoms by up to 0.02 Å, which is averaged out in the structure that is given.", "Without a U, the gap in r²SCAN of a compound with moments on an open d shell can be several times too narrow.", "The ground state leaves out spin–orbit coupling, which is strong on Ru, and can change or remove the moments, and with them the order and any gap."]}, "run_times": {"this_property": ["Our DFT code, r²SCAN single point, 65 runs (spin-polarised): from 25 s (22 atoms, 6×6×6 k-mesh) to 8.1 min (44 atoms, 256 k-points) on 16 vCPUs (AMD EPYC), summing to 4.0 h.", "phonopy, phonon spectrum and thermal properties from given force constants (22 atoms): 3 s on 4 vCPUs (AMD EPYC).", "phonopy, phonon density of states from given force constants (22 atoms): 2 s on 4 vCPUs (AMD EPYC).", "Together these used 64 vCPU-hours."]}}